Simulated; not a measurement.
{"formula": "SrRuF6", "space_group": "C2", "property": "altermagnetism and spin splitting", "method": {"name": "r²SCAN", "program": "dft", "known_error": "Its classing of a given order agreed with a second analysis for all 137 antiferromagnets in our tests, so it is as sure as the calculated order and structure."}, "notes": ["These values belong to the calculated collinear order, which may well not be the real one, and another order would have others.", "The remaining notes are on the crystal's structure and ground state.", "r²SCAN can choose the wrong magnetic order, or give one to a crystal that really has none."], "caution": "The crystal's structure or ground state is in some doubt; see the notes after the results.", "values": {"is_altermagnet": false, "largest_spin_moment_within_a_sphere_μB": 1.16}, "structure": {"cell": {"a": 11.411, "b": 8.529, "c": 5.687, "beta": 115.77}, "sites": [["Sr", "2a", 0, 0, 0], ["Sr", "2b", 0, 0.3861, 0.5], ["Ru", "4c", 0.2483, 0.2873, 0.2867], ["F", "4c", 0.1223, 0.2454, 0.9233], ["F", "4c", 0.1316, 0.1698, 0.3954], ["F", "4c", 0.1368, 0.8258, 0.3529], ["F", "4c", 0.1416, 0.4585, 0.2753], ["F", "4c", 0.1458, 0.9115, 0.8261], ["F", "4c", 0.1536, 0.6078, 0.7143]], "relaxed_in": "r²SCAN", "starting_structure": "a calculated one from the Alexandria database"}, "ground_state": {"method": "r²SCAN", "program": "dft", "energy_above_hull_meV_per_atom": 0, "magnetic_order": "antiferromagnetic", "kind_of_order_is_decided_in_this_method": false}, "notes_on_the_results": {"notes": ["In the calculated order, spins are parallel out to 4.90 Å, and opposed in half of the Ru–Ru pairs at 5.17 Å and in all at 5.38 Å. The real crystal's pattern can be another.", "It isn't an altermagnet, since a translation takes one spin's atoms to the other's, which makes the two spins' bands the same at every k-point. None of the orders that were searched is one.", "The remaining notes are on the crystal's structure and ground state.", "The crystal's relaxation began in space group P312 with 8 atoms in the primitive cell, and didn't keep that symmetry.", "The magnetic order is undecided, since the lowest states are too close to rank with confidence.", "The gap depends on the order: in r²SCAN and on the same k-points, another state, with a net moment of 2.0 μB per formula unit, has a gap that is 0.06 eV narrower.", "Without a U, the gap in r²SCAN of a compound with moments on an open d shell can be several times too narrow.", "The ground state leaves out spin–orbit coupling, which is strong on Ru, and can change or remove the moments, and with them the order and any gap."]}}